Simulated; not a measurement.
{"formula": "MgMn3C", "space_group": "P4mm", "property": "plasma frequency and Fermi velocity", "method": {"name": "r²SCAN", "program": "The DFT code and BoltzTraP2 26.3.1", "known_error": "In our tests on 28 metals, its plasma frequencies missed the measured ones by 13% in the median and were mostly too high, most of all in the magnets Fe and FeSn, at 1.7 and 2.6 times the measured."}, "notes": ["BoltzTraP2 interpolated the bands from 936 irreducible k-points. The sums over the Fermi surface are at 300 K, without spin–orbit coupling. The plasma frequency is Drude's, unscreened. All electrons are taken to have one mean free path λ, which isn't calculated. Correlations that make electrons heavier are left out.", "These are the figures of the magnetic order that is given, and can change much with that order.", "The remaining notes are on the crystal's structure and ground state.", "r²SCAN can give a metal moments that are too large, or that the real one lacks, and can choose the wrong order.", "r²SCAN's large moments on Mn made several metals' volumes over 5% too large in our tests."], "caution": "The crystal's structure or ground state is in some doubt; see the notes after the results.", "structure": {"cell": {"a": 4.124, "c": 3.937}, "sites": [["Mg", "1a", 0, 0, 0], ["Mn", "1b", 0.5, 0.5, 0.0162], ["Mn", "2c", 0.5, 0, 0.5068], ["C", "1b", 0.5, 0.5, 0.5224]], "relaxed_in": "r²SCAN", "starting_structure": "a calculated one from the Alexandria database"}, "values": {"plasma_frequency_eV": 1.58, "rms_fermi_velocity_1e5_m_per_s": 1.81, "resistivity_times_mean_free_path_1e-16_ohm_m2": 58.9, "lowest_plasma_frequency_eV": 0.9, "highest_plasma_frequency_eV": 1.83, "resistivity_times_mean_free_path_along_best_axis_1e-16_ohm_m2": 46.0, "resistivity_times_mean_free_path_along_worst_axis_1e-16_ohm_m2": 134}, "ground_state": {"method": "r²SCAN", "program": "dft", "energy_above_hull_meV_per_atom": 6, "magnetic_order": "antiferromagnetic"}, "notes_on_the_results": {"notes": ["The plasma frequency is 1.83 eV in the ab plane and 0.90 along c, with a root mean square of 1.58. On their own k-mesh, these sums have 0.39 states per eV and atom at the Fermi level.", "The resistivity times λ is 46.0 × 10⁻¹⁶ Ω m² in the ab plane and 134 along c, with a harmonic mean of 58.9.", "The remaining notes are on the crystal's structure and ground state.", "The crystal's relaxation began in space group Pm-3m with 5 atoms in the primitive cell, and didn't keep that symmetry.", "Against the structure on which the magnetic orders were first compared, the lowest one's relaxation strains the crystal by up to 3.0% and shifts atoms by up to 0.05 Å."]}, "run_times": {"this_property": ["r²SCAN single point with band energies, 8 runs (10 atoms, 864 k-points, spin-polarised): from 17 s (bands at 65 k-points) to 67 s (bands at 320 k-points) on 16 vCPUs (Intel Xeon), summing to 6.2 min.", "BoltzTraP2, band interpolation and Boltzmann transport, 4 runs (10 atoms, 12 bands): from 3 s (65 irreducible k-points) to 10 s (936 irreducible k-points) on 4 vCPUs (AMD EPYC), summing to 22 s.", "Together these used 1.7 vCPU-hours."]}}